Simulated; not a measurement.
{"formula": "LuS", "space_group": "Fm-3m", "property": "plasma frequency and Fermi velocity", "method": {"name": "r²SCAN", "program": "The DFT code and BoltzTraP2 26.3.1", "known_error": "In our tests on 28 metals, its plasma frequencies missed the measured ones by 13% in the median and were mostly too high, most of all in the magnets Fe and FeSn, at 1.7 and 2.6 times the measured."}, "notes": ["BoltzTraP2 interpolated the bands from 165 irreducible k-points. The sums over the Fermi surface are at 300 K, without spin–orbit coupling. The plasma frequency is Drude's, unscreened. All electrons are taken to have one mean free path λ, which isn't calculated. Correlations that make electrons heavier are left out."], "values": {"plasma_frequency_eV": 7.42, "rms_fermi_velocity_1e5_m_per_s": 9.91, "resistivity_times_mean_free_path_1e-16_ohm_m2": 9.31}, "structure": {"cell": {"a": 5.361}, "sites": [["Lu", "4a", 0, 0, 0], ["S", "4b", 0.5, 0.5, 0.5]], "relaxed_in": "r²SCAN", "starting_structure": "a measured one from the Crystallography Open Database"}, "ground_state": {"method": "r²SCAN", "program": "dft", "energy_above_hull_meV_per_atom": 0, "magnetic_order": "none"}, "run_times": {"this_property": ["r²SCAN single point with band energies, 3 runs (2 atoms, 11×11×11 k-mesh): from 5 s (bands at 72 k-points) to 6 s (bands at 320 k-points) on 4 vCPUs (AMD EPYC), summing to 16 s.", "BoltzTraP2, band interpolation and Boltzmann transport, 2 runs (2 atoms, 3 bands): 7 s (72 irreducible k-points) and 7 s (165 irreducible k-points) on 4 vCPUs (AMD EPYC).", "Together these used 2.0 vCPU-minutes."]}}